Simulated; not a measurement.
{"formula": "MnPd5S", "space_group": "P4/mmm", "property": "Bader charges", "method": {"name": "r²SCAN, with Bader's analysis of the density", "program": "our DFT code", "known_error": "In our tests on over 100 crystals, our DFT code's and VASP's mean charges of an element differed by 0.01 e in the median, and by about 0.3 e at most, in perchlorates, where our DFT code's match a calculation with all the electrons."}, "notes": ["Sites are numbered by element in the order of the structure's list, and are given only where an element's atoms differ by 0.05 e or more.", "A Bader charge is not an oxidation state: in a salt it's usually smaller, and in an alloy it also counts how the atoms share the space.", "Our own script averages the atoms' charges, and gives any maximum of the density on a bond between two like atoms of a non-metal or metalloid to those atoms.", "Electrons between the atoms, as in an electride, count as an atom's unless the density has a maximum there.", "The remaining notes are on the crystal's structure and ground state.", "r²SCAN can give a metal moments that are too large, or that the real one lacks, and can choose the wrong order."], "structure": {"cell": {"a": 3.936, "c": 6.856}, "sites": [["Mn", "1a", 0, 0, 0], ["Pd", "1c", 0.5, 0.5, 0], ["Pd", "4i", 0, 0.5, 0.2867], ["S", "1d", 0.5, 0.5, 0.5]], "relaxed_in": "r²SCAN", "starting_structure": "a calculated one, made by putting other elements into a structure from the Materials Project or the Crystallography Open Database and relaxing it with the learned potential PET-OMat"}, "values": {"mean_charges_e": {"Mn": 0.98, "Pd": -0.12, "S": -0.38}, "charges_of_unlike_sites_e": {"Pd1": -0.33, "Pd2": -0.07}, "mean_basin_volumes_Å3": {"Mn": 11.0, "Pd": 16.3, "S": 13.8}}, "ground_state": {"method": "r²SCAN", "program": "our DFT code", "energy_above_hull_meV_per_atom": 0, "magnetic_order": "antiferromagnetic"}, "run_times": {"this_property": ["Our DFT code, r²SCAN single point with Bader charges (14 atoms, 484 k-points, spin-polarised): 24 s on 16 vCPUs (AMD EPYC)."]}}